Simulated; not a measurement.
{"formula": "CaFeIr", "space_group": "Imma", "property": "magnetic ground state among collinear orders", "method": {"name": "r²SCAN", "program": "dft", "known_error": "On metals of V to Ni other than oxides and halides in our tests, it told rightly whether a magnet has a net moment or is an antiferromagnet in 82 of 96, made strong magnets' net moments 14% too large on average, and gave moments to 13 of 22 that have no magnetic order. Its competing phases and elements may have used any of our builds. Put on one zero, their energies agreed within 0.13 meV per atom in nine of ten, but about one magnetic run in fifty ended in another state."}, "notes": ["The moments are spins alone, and a site's is that within a sphere whose radius is about 0.4 of its atom's shortest bond.", "The values with spin–orbit coupling rest on a further run, with no atom moved and the spins started along c. All the others leave it out.", "r²SCAN puts the magnetic metals Cr, Fe and Co too low in energy beside many of their compounds, so one that has been made can seem unstable, most of all where that element is among its competing phases.", "Plain r²SCAN's moments in the antiferromagnetic metals that we tested were about right where the measured ones are large, but 1 to 2 μB too high where those are about 2 μB or less. Plain r²SCAN also gives moments, small or large, to many metals that have no magnetic order."], "caution": "Some of these results are doubtful; see the notes after them.", "values": {"magnetic_order": "antiferromagnetic", "kind_of_order_is_decided_in_this_method": true, "net_moment_μB_per_formula_unit": 0.0, "site_moments_μB": {"Ca": [0.03, -0.03], "Fe": [2.99, -2.99], "Ir": [0.21, -0.21, 0.0]}, "with_spin_orbit": {"sizes_of_spin_moments_μB": {"Fe": 2.99, "Ir": {"from": 0.0, "to": 0.2}}}, "without_it_on_the_same_k_points": {"sizes_of_spin_moments_μB": {"Fe": 3.0, "Ir": {"from": 0.0, "to": 0.21}}}, "list_of_orders": [{"order": "the ground state's order (spins opposed in none of the Fe–Fe pairs at 2.59 Å, half at 4.55 Å, all at 5.52 Å and all at 7.23 Å)", "energy_meV_per_magnetic_atom": -3.1}, {"order": "spins opposed in none of the Fe–Fe pairs at 2.59 Å, 1/4 at 4.55 Å, half at 5.52 Å and half at 7.23 Å", "energy_meV_per_magnetic_atom": -0.8}, {"order": "parallel spins", "energy_meV_per_magnetic_atom": 0}, {"order": "spins opposed in none of the Fe–Fe pairs at 2.59 Å, half at 4.55 Å, all at 5.52 Å and none at 7.23 Å", "energy_meV_per_magnetic_atom": 2.4}, {"order": "spins opposed in all of the Fe–Fe pairs at 2.59 Å, none at 4.55 Å, none at 5.52 Å and none at 7.23 Å", "energy_meV_per_magnetic_atom": 91}]}, "structure": {"cell": {"a": 5.186, "b": 5.569, "c": 7.213}, "sites": [["Ca", "4e", 0, 0.25, 0.629], ["Fe", "4c", 0.25, 0.25, 0.25], ["Ir", "4a", 0, 0, 0]], "relaxed_in": "r²SCAN", "starting_structure": "a calculated one from the Alexandria database"}, "ground_state": {"method": "r²SCAN", "program": "dft", "energy_above_hull_meV_per_atom": 51}, "notes_on_the_results": {"notes": ["By their coarse meshes of k-points, the list's energies can be several meV off.", "Spins are parallel out to 2.59 Å, and opposed in half of the Fe–Fe pairs at 4.56 Å and in none at 5.19 Å. The spins form alternating (011) layers, 4.4 Å apart.", "This is the lowest state found from 13 collinear starts. The list's distances and energies, per Fe, are from rougher runs with fewer k-points, on the structure relaxed from parallel spins. With the two compared states relaxed and with the full k-points, this state lies 8.6 meV per Fe below parallel spins. The list leaves out further states, from +9.7 up.", "In its magnetic order, a distortion strains the crystal by up to 0.7%, which is averaged out in the structure that is given."]}}